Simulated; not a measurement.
{"formula": "Sc4Co2RhZn", "space_group": "R-3m", "property": "magnetic ground state among collinear orders", "method": {"name": "r²SCAN", "program": "dft", "known_error": "On metals of V to Ni other than oxides and halides in our tests, it told rightly whether a magnet has a net moment or is an antiferromagnet in 82 of 96, made strong magnets' net moments 14% too large on average, and gave moments to 13 of 22 that have no magnetic order. Its competing phases and elements may have used any of our builds. Put on one zero, their energies agreed within 0.13 meV per atom in nine of ten, but about one magnetic run in fifty ended in another state."}, "notes": ["The moments are spins alone, and a site's is that within a sphere whose radius is about 0.4 of its atom's shortest bond.", "A label such as Sc1 counts that element's sites, in the structure's order.", "r²SCAN puts the magnetic metals Cr, Fe and Co too low in energy beside many of their compounds, so one that has been made can seem unstable, most of all where that element is among its competing phases.", "Plain r²SCAN's moments in the antiferromagnetic metals that we tested were about right where the measured ones are large, but 1 to 2 μB too high where those are about 2 μB or less. Plain r²SCAN also gives moments, small or large, to many metals that have no magnetic order."], "caution": "Some of these results are doubtful; see the notes after them.", "structure": {"cell": {"a": 4.543, "c": 22.345}, "sites": [["Sc", "6c", 0, 0, 0.1224], ["Sc", "6c", 0, 0, 0.3731], ["Co", "6c", 0, 0, 0.2492], ["Rh", "3a", 0, 0, 0], ["Zn", "3b", 0, 0, 0.5]], "relaxed_in": "r²SCAN", "starting_structure": "a calculated one from the Alexandria database"}, "values": {"magnetic_order": "antiferromagnetic", "kind_of_order_is_decided_in_this_method": true, "net_moment_μB_per_formula_unit": 0.0, "site_moments_μB": {"Sc1": [0.09, -0.09], "Co": [1.41, -1.41], "Rh": [0.11, -0.11]}, "list_of_orders": [{"order": "the ground state's order (spins opposed in 5/9 of the Co–Co pairs at 4.54 Å and 2/3 at 4.59 Å)", "energy_meV_per_magnetic_atom": -40}, {"order": "spins opposed in 1/3 of the Co–Co pairs at 4.54 Å and none at 4.59 Å", "energy_meV_per_magnetic_atom": -7.8}, {"order": "parallel spins", "energy_meV_per_magnetic_atom": 0}, {"order": "spins opposed in 2/3 of the Co–Co pairs at 4.54 Å and 2/3 at 4.59 Å", "energy_meV_per_magnetic_atom": 3.3}]}, "ground_state": {"method": "r²SCAN", "program": "dft", "energy_above_hull_meV_per_atom": 30}, "notes_on_the_results": {"notes": ["By their coarse meshes of k-points, the list's energies can be several meV off.", "Spins are opposed in 1/3 of the Co–Co pairs at 4.53 Å and in 2/3 at 4.54 Å. The spins form (101) layers 1.9 Å apart, two up and two down.", "This is the lowest state found from nine collinear starts. The list's distances and energies, per Co, are from rougher runs with fewer k-points, on the structure relaxed from parallel spins. With the two compared states relaxed and with the full k-points, this state lies 44 meV per Co below parallel spins. The list leaves out further states, from +45 up.", "In its magnetic order, a distortion shifts atoms by up to 0.01 Å, which is averaged out in the structure that is given."]}}